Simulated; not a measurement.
{"material": "Sn(100) on TiO₂(100) (rutile structure)", "family": "metal films on oxides and halides", "design": {"metal": "Sn(100)", "substrate": "TiO2(100)"}, "interface": "Sn(100) on TiO₂(100) (rutile structure)", "metal_structure": "β-tin", "model": "A clean film on a clean face, at 0 K. It is strained to a common cell with at least six of its atoms to a layer, and never to a smaller one or a multiple of that, even where the two lattices match, so it usually meets the face at many different sites. The work of adhesion is the work to part them, or twice the metal's surface energy if that is less. The contact angle follows from it by the Young–Dupré equation.", "method": "r²SCAN+rVV10 with PAW, in the DFT code. The film was then moved to a slab of eight layers, relaxed beforehand in the face's smallest cell. The work to part, the DFT structure and the distances are on those eight layers, and the ceramic's surface energy is on four. Each material's crystal, the ceramic's surface energy, the metal's and an insulator's band edges were calculated once beforehand, and aren't among this design's timed runs. The crystals and edges are from the DFT code, and a surface energy whose method isn't given above is from the DFT code.", "check_against_measurements": {"summary": "The work of adhesion was compared with published wetting, mostly read at second hand (Harding 1970, Ogino 1973, Li 1992, Gladkikh 2015, and others). Nearly all is of liquid drops, whose works were divided by 0.78, the median ratio of the liquids' measured tensions to the calculated surface energies. On 46 pairs, changes were 0.73 J/m² off, against 0.84 for predicting none, but changes of substrate alone were no better than predicting none, and Fe, Co and Ni on silica came out about 1 J/m² too low. So the least change is supported only for a change of metal. A single contact angle, fitted to all pairs, does better, at 0.60. Pairs that reacted in the laboratory were left out, though some are allowed here, such as Ti on MgO. The angle was not scored, and the height and the barrier are unchecked. Three pairs that were found later, on Y₂O₃ and BaTiO₃, were missed by 0.4 to 0.6 J/m², and leave those figures nearly as they are. Only 16 of the listed crystals were compared, so the rest are unchecked, as are films of Sb, Bi and compounds.", "properties": {"work of adhesion": {"bar": "missed, with an error in a change of 0.73 J/m² where at most 0.45 was allowed, and 73% of signs right where 80% were needed", "least_change_taken_as_resolved": "0.8 J/m²"}}, "failed": {"a work of adhesion's change between two substrates": "an error in a change of 0.68 J/m², against a bar of 0.45 and 0.60 for predicting no change"}}, "warnings": ["There is no Hubbard U, and no spin unless the metal is a magnet, so electrons that pass to the oxide's cations are poorly described."], "caution": "Some of these results are doubtful; see the notes after them.", "work_of_adhesion_J_per_m2": 0.56, "work_to_part_J_per_m2": 0.56, "work_to_part_before_sides_relax_J_per_m2": null, "work_to_part_by_PET_MAD_J_per_m2": null, "given_back_as_sides_relax_J_per_m2": null, "contact_angle_degrees": 93, "metal_surface_energy_J_per_m2": 0.59, "ceramic_surface_energy_mean_of_both_faces_J_per_m2": 1.16, "first_layer_above_highest_ceramic_atom_angstrom": 2.31, "first_layer_to_nearest_ceramic_atom": {"Sn–O": {"least_angstrom": 2.25, "mean_angstrom": 2.68, "film_atoms": 6, "film_atoms_near_the_least": 4, "near_means_within_angstrom": 0.35}, "Sn–Ti": {"least_angstrom": 3.69, "mean_angstrom": 3.97, "film_atoms": 6, "film_atoms_near_the_least": 4, "near_means_within_angstrom": 0.35}}, "in_the_top_angstrom_of_a_cell_of_the_bare_face": "1 O and 1 Ti", "area_angstrom2": 54.1, "film_principal_strains": [0.0062, -0.0315], "angle_as_laid_between_film_shortest_in_plane_bond_and_face_shortest_repeat_degrees": 14.5, "k_mesh": [4, 3, 1], "electron_barrier_with_HSE06_edges_eV": null, "ceramic_HSE06_gap_on_its_mesh_eV": 3.39, "barrier_range_over_the_middle_atoms_eV": null, "barrier_definition": "The bulk's HSE06 conduction edge, lined up on the electrostatic potential at the slab's middle atoms, less the slab's r²SCAN+rVV10 Fermi level. The range is the span of those atoms' line-ups. That span is between single sites of a thin, relaxed slab, and isn't the mean's error. In 173 test designs the innermost atoms alone moved the mean by at most about 0.25 eV.", "bulk_HSE06_and_r2SCAN_edges_seconds_on_16_CPUs": 7, "structure_relaxed_by_PET_MAD": {"cell_angstrom": [[0.0, 5.904, 0.0], [-9.167, 0.0, 0.0], [0.0, 0.0, 31.374]], "elements": ["O", "O", "O", "O", "Ti", "Ti", "Ti", "Ti", "O", "O", "O", "O", "O", "O", "O", "O", "Ti", "Ti", "Ti", "Ti", "O", "O", "O", "O", "O", "O", "O", "O", "Ti", "Ti", "Ti", "Ti", "O", "O", "O", "O", "O", "O", "O", "O", "Ti", "Ti", "Ti", "Ti", "O", "O", "O", "O", "Sn", "Sn", "Sn", "Sn", "Sn", "Sn", "Sn", "Sn", "Sn", "Sn", "Sn", "Sn", "Sn", "Sn", "Sn", "Sn", "Sn", "Sn", "Sn", "Sn", "Sn", "Sn", "Sn", "Sn"], "positions_angstrom": [[-2.968, 0.0, 5.5], [-7.551, 0.0, 5.5], [-2.968, 2.952, 5.5], [-7.551, 2.952, 5.5], [-2.47, 1.476, 6.474], [-7.053, 1.476, 6.474], [-2.47, 4.428, 6.474], [-7.053, 4.428, 6.474], [-1.281, 5.903, 7.274], [-5.864, 5.903, 7.274], [-1.281, 2.951, 7.274], [-5.864, 2.951, 7.274], [-3.66, 1.476, 7.854], [-8.244, 1.476, 7.854], [-3.66, 4.428, 7.854], [-8.244, 4.428, 7.854], [-0.134, 0.001, 8.718], [-4.718, 0.001, 8.718], [-0.134, 2.953, 8.718], [-4.718, 2.953, 8.718], [-0.897, 1.476, 9.639], [-5.48, 1.476, 9.639], [-0.897, 4.428, 9.639], [-5.48, 4.428, 9.639], [-3.183, 0.002, 10.206], [-7.766, 0.001, 10.221], [-3.183, 2.953, 10.206], [-7.766, 2.952, 10.222], [-2.364, 1.483, 11.038], [-6.969, 1.48, 11.073], [-2.365, 4.434, 11.038], [-6.97, 4.432, 11.073], [-1.32, 5.906, 11.952], [-5.887, 5.906, 11.992], [-1.318, 2.953, 11.951], [-5.887, 2.955, 11.993], [-3.516, 1.48, 12.57], [-8.088, 1.477, 12.574], [-3.517, 4.43, 12.566], [-8.088, 4.429, 12.575], [-0.129, 5.904, 13.316], [-4.642, 5.909, 13.28], [-0.129, 2.953, 13.315], [-4.641, 2.957, 13.279], [-0.63, 1.479, 14.334], [-5.118, 1.482, 14.435], [-0.634, 4.43, 14.332], [-5.103, 4.436, 14.441], [-2.108, 4.46, 17.225], [-5.17, 4.453, 16.698], [-8.143, 4.464, 17.208], [-2.113, 1.508, 17.198], [-5.108, 1.501, 16.696], [-8.142, 1.511, 17.244], [-0.31, 1.518, 20.023], [-3.38, 1.515, 19.946], [-6.388, 1.522, 19.913], [-0.789, 4.468, 20.02], [-3.879, 4.466, 19.905], [-6.887, 4.473, 19.947], [-1.692, 4.474, 22.941], [-4.748, 4.474, 22.941], [-7.803, 4.474, 22.941], [-2.456, 1.522, 22.941], [-5.512, 1.522, 22.941], [-8.567, 1.522, 22.941], [-0.164, 1.522, 25.874], [-3.22, 1.522, 25.874], [-6.276, 1.522, 25.874], [-0.928, 4.474, 25.874], [-3.984, 4.474, 25.874], [-7.04, 4.474, 25.874]]}, "structure_relaxed_by_DFT": {"cell_angstrom": [[0.0, 5.904, 0.0], [-9.167, 0.0, 0.0], [0.0, 0.0, 40.42]], "elements": ["O", "O", "O", "O", "Ti", "Ti", "Ti", "Ti", "O", "O", "O", "O", "O", "O", "O", "O", "Ti", "Ti", "Ti", "Ti", "O", "O", "O", "O", "O", "O", "O", "O", "Ti", "Ti", "Ti", "Ti", "O", "O", "O", "O", "O", "O", "O", "O", "Ti", "Ti", "Ti", "Ti", "O", "O", "O", "O", "O", "O", "O", "O", "Ti", "Ti", "Ti", "Ti", "O", "O", "O", "O", "O", "O", "O", "O", "Ti", "Ti", "Ti", "Ti", "O", "O", "O", "O", "O", "O", "O", "O", "Ti", "Ti", "Ti", "Ti", "O", "O", "O", "O", "O", "O", "O", "O", "Ti", "Ti", "Ti", "Ti", "O", "O", "O", "O", "Sn", "Sn", "Sn", "Sn", "Sn", "Sn", "Sn", "Sn", "Sn", "Sn", "Sn", "Sn", "Sn", "Sn", "Sn", "Sn", "Sn", "Sn", "Sn", "Sn", "Sn", "Sn", "Sn", "Sn"], "positions_angstrom": [[-3.496, 0.072, 5.685], [-8.076, 0.072, 5.682], [-3.496, 3.024, 5.685], [-8.076, 3.024, 5.682], [-2.993, 1.548, 6.66], [-7.573, 1.548, 6.658], [-2.993, 4.5, 6.66], [-7.573, 4.5, 6.658], [-1.796, 0.072, 7.44], [-6.379, 0.072, 7.44], [-1.796, 3.024, 7.44], [-6.379, 3.024, 7.44], [-4.255, 1.546, 17.258], [-8.813, 1.546, 17.259], [-4.254, 4.498, 17.259], [-8.812, 4.498, 17.259], [-0.6, 0.07, 18.053], [-5.21, 0.068, 18.068], [-0.6, 3.021, 18.053], [-5.21, 3.023, 18.068], [-1.461, 1.546, 19.026], [-6.066, 1.546, 19.057], [-1.461, 4.497, 19.023], [-6.066, 4.497, 19.057], [-3.761, 0.071, 19.556], [-8.355, 0.07, 19.609], [-3.761, 3.019, 19.556], [-8.355, 3.02, 19.609], [-2.872, 1.545, 20.336], [-7.466, 1.545, 20.392], [-2.872, 4.497, 20.332], [-7.475, 4.497, 20.399], [-1.875, 0.066, 21.313], [-6.471, 0.068, 21.385], [-1.875, 3.023, 21.313], [-6.471, 3.021, 21.385], [-4.071, 1.544, 21.889], [-8.682, 1.544, 21.967], [-4.073, 4.496, 21.878], [-8.684, 4.496, 21.966], [-0.647, 0.074, 22.62], [-5.155, 0.066, 22.608], [-0.647, 3.014, 22.62], [-5.155, 3.022, 22.608], [-1.253, 1.543, 23.712], [-5.609, 1.543, 23.779], [-1.233, 4.495, 23.74], [-5.583, 4.495, 23.777], [-4.244, 1.547, 12.639], [-8.832, 1.547, 12.64], [-4.245, 4.499, 12.638], [-8.832, 4.499, 12.641], [-0.622, 0.072, 13.496], [-5.195, 0.071, 13.489], [-0.622, 3.022, 13.496], [-5.195, 3.023, 13.489], [-1.495, 1.547, 14.422], [-6.072, 1.547, 14.419], [-1.495, 4.499, 14.422], [-6.072, 4.499, 14.419], [-3.784, 0.07, 14.95], [-8.368, 0.071, 14.946], [-3.784, 3.023, 14.95], [-8.368, 3.022, 14.946], [-2.896, 1.547, 15.795], [-7.465, 1.547, 15.778], [-2.893, 4.498, 15.792], [-7.467, 4.498, 15.777], [-1.955, 0.07, 16.728], [-6.544, 0.07, 16.725], [-1.955, 3.022, 16.728], [-6.544, 3.022, 16.725], [-4.184, 1.548, 8.045], [-8.766, 1.548, 8.043], [-4.184, 4.5, 8.045], [-8.766, 4.5, 8.043], [-0.65, 0.072, 8.895], [-5.236, 0.072, 8.899], [-0.65, 3.024, 8.895], [-5.236, 3.024, 8.899], [-1.477, 1.548, 9.789], [-6.062, 1.548, 9.791], [-1.477, 4.499, 9.789], [-6.062, 4.499, 9.791], [-3.761, 0.072, 10.339], [-8.345, 0.071, 10.34], [-3.761, 3.023, 10.339], [-8.345, 3.023, 10.34], [-2.915, 1.547, 11.219], [-7.504, 1.547, 11.225], [-2.914, 4.499, 11.218], [-7.505, 4.499, 11.226], [-1.949, 0.071, 12.11], [-6.532, 0.072, 12.112], [-1.949, 3.024, 12.11], [-6.532, 3.023, 12.112], [-2.02, 4.488, 25.848], [-5.104, 4.488, 26.033], [-8.108, 4.476, 26.378], [-2.081, 1.536, 25.903], [-5.145, 1.536, 25.988], [-8.232, 1.525, 26.386], [-0.363, 1.52, 29.09], [-3.37, 1.521, 28.875], [-6.422, 1.52, 29.047], [-0.695, 4.472, 29.016], [-3.726, 4.473, 28.916], [-6.749, 4.472, 29.092], [-1.683, 4.464, 31.985], [-4.738, 4.464, 31.985], [-7.794, 4.464, 31.985], [-2.447, 1.512, 31.985], [-5.502, 1.512, 31.985], [-8.558, 1.512, 31.985], [-0.155, 1.512, 34.918], [-3.211, 1.512, 34.918], [-6.266, 1.512, 34.918], [-0.919, 4.464, 34.918], [-3.975, 4.464, 34.918], [-7.03, 4.464, 34.918]]}, "notes_on_the_results": {"warnings": ["The energies of rutile's (100) slabs converge slowly with their thickness, and no thicker one was tried under this film."], "why_null": "work_to_part_before_sides_relax_J_per_m2, work_to_part_by_PET_MAD_J_per_m2 and given_back_as_sides_relax_J_per_m2 weren't calculated for the slabs that give the work to part. Values of electron_barrier_with_HSE06_edges_eV and barrier_range_over_the_middle_atoms_eV that aren't known to be sound are left out."}, "run_times": ["search of a film's placings with PET-MAD (72 atoms): 95 s on 16 vCPUs (AMD EPYC).", "r²SCAN+rVV10 relaxation of a slab, 5 runs (24 to 72 atoms): 32 to 166 s each on 16 vCPUs (AMD EPYC, Intel Xeon).", "r²SCAN+rVV10 relaxation of a joined cell (120 atoms): 389 s on 16 vCPUs (Intel Xeon).", "r²SCAN+rVV10 relaxation of a bare slab, 2 runs (96 atoms): 45 to 286 s each on 16 vCPUs (AMD EPYC, Intel Xeon).", "r²SCAN+rVV10 relaxation of a bare film in the DFT code, 2 runs (24 atoms): 35 to 87 s each on 16 vCPUs (Intel Xeon)."]}